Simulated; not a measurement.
{"formula": "EuHfGe2O7", "space_group": "C2", "property": "Bader charges", "method": {"name": "r²SCAN, with Bader's analysis of the density", "program": "our DFT code", "known_error": "In our tests on over 100 crystals, our DFT code's and VASP's mean charges of an element differed by 0.01 e in the median, and by about 0.3 e at most, in perchlorates, where our DFT code's match a calculation with all the electrons."}, "notes": ["A Bader charge is not an oxidation state: in a salt it's usually smaller, and in an alloy it also counts how the atoms share the space.", "Our own script averages the atoms' charges, and gives any maximum of the density on a bond between two like atoms of a non-metal or metalloid to those atoms.", "Electrons between the atoms, as in an electride, count as an atom's unless the density has a maximum there.", "The values leave out spin–orbit coupling.", "The remaining notes are on the crystal's structure and ground state.", "r²SCAN can make the volume of a compound of divalent Eu 5% too small.", "r²SCAN can choose the wrong magnetic order in a metal."], "caution": "The crystal's structure or ground state is in some doubt; see the notes after the results.", "values": {"mean_charges_e": {"Eu": 1.68, "Hf": 2.77, "Ge": 2.48, "O": -1.34}, "mean_basin_volumes_Å3": {"Eu": 18.3, "Hf": 10.3, "Ge": 7.9, "O": 15.3}}, "structure": {"cell": {"a": 7.178, "b": 8.823, "c": 4.856, "beta": 100.32}, "sites": [["Eu", "2a", 0, 0, 0], ["Hf", "2a", 0, 0.595, 0], ["Ge", "4c", 0.2169, 0.2716, 0.4267], ["O", "2b", 0, 0.1935, 0.5], ["O", "4c", 0.1208, 0.778, 0.2632], ["O", "4c", 0.1787, 0.4395, 0.2335], ["O", "4c", 0.2173, 0.6272, 0.7838]], "relaxed_in": "r²SCAN", "starting_structure": "a calculated one from the Open Quantum Materials Database"}, "ground_state": {"method": "r²SCAN", "program": "our DFT code", "energy_above_hull_meV_per_atom": 23, "magnetic_order": "ferromagnetic", "kind_of_order_is_decided_in_this_method": false}, "notes_on_the_results": {"notes": ["The remaining notes are on the crystal's structure and ground state.", "Going by its formulas, the lowest mixture of competing phases holds more trivalent Eu than the crystal does. r²SCAN binds that ion too weakly, and so puts the crystal too low against that mixture.", "The magnetic order is undecided, since the lowest states are too close to rank with confidence.", "r²SCAN puts europium's filled 4f states too high, which often closes a gap, and then makes its magnetic order unreliable. In that functional the crystal's electrons nearly fill whole bands, so the real one may well be a semiconductor.", "Spin–orbit coupling takes the ground state's density of states at the Fermi level from 0.14 to 0.00 per eV per atom."]}, "run_times": {"this_property": ["Our DFT code, r²SCAN single point with Bader charges (11 atoms, 640 k-points, spin-polarised): 68 s on 16 vCPUs (AMD EPYC)."]}}